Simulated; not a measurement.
{"formula": "Cs2GeBr5F", "space_group": "I4mm", "property": "effective masses", "method": {"name": "r²SCAN+rVV10 without spin–orbit coupling or phonons, as the bare bands' conductivity masses, averaged over each edge's carriers at 300 K", "program": "The DFT code and BoltzTraP2 26.3.1", "known_error": "In our tests against HSE06 with spin–orbit coupling, r²SCAN's mean masses were 8% off for the electrons of 12 semiconductors and 13% off for the holes of nine, which were mostly too light."}, "notes": ["A carrier's mass is the harmonic mean over directions.", "The distance to the next band is the least at one k-point, among the states within 0.1 eV of the edge.", "Values are capped at 50 mₑ. A heavier mass is only rough, and the interpolation's noise can make it far too light.", "The remaining notes are on the crystal's structure and ground state.", "The gap of a halide in r²SCAN+rVV10 is typically 25 to 35% too narrow, by our tests."], "structure": {"cell": {"a": 7.458, "c": 10.499}, "sites": [["Cs", "4b", 0, 0.5, 0], ["Ge", "2a", 0, 0, 0.2505], ["Br", "2a", 0, 0, 0.0122], ["Br", "8c", 0.2367, 0.2367, 0.2522], ["F", "2a", 0, 0, 0.4211]], "relaxed_in": "r²SCAN+rVV10", "starting_structure": "a calculated one from the Alexandria database"}, "values": {"electron_mass_mₑ": 0.48, "electron_masses_by_direction_mₑ": {"in the ab plane": 0.45, "along c": 0.54}, "electron_density_of_states_mass_mₑ": 0.46, "effective_density_of_conduction_states_at_300_K_per_cm3": 7.8e+18, "conduction_bottom_at": "Γ", "distance_to_the_next_conduction_band_eV": 3.78, "hole_mass_mₑ": 1.4, "hole_masses_by_direction_mₑ": {"in the ab plane": 0.96, "along c": "over 50"}, "hole_density_of_states_mass_mₑ": 2.8, "effective_density_of_valence_states_at_300_K_per_cm3": 1.2e+20, "valence_top_at": "Γ", "distance_to_the_next_valence_band_eV": 0.16}, "ground_state": {"method": "r²SCAN+rVV10", "program": "dft", "energy_above_hull_meV_per_atom": 30, "magnetic_order": "none"}, "notes_on_the_results": {"notes": ["Holes, whose edge lies at Γ: 0.96 mₑ in the ab plane and 110 along c, with a harmonic mean of 1.43. Their density-of-states mass, with all bands and valleys, is 2.78 mₑ. At the edge's own wavevector, the next band lies 0.23 eV lower. Among the states within 0.1 eV of the edge, that vertical distance falls to about 0.16 eV."]}, "run_times": {"this_property": ["r²SCAN+rVV10 single point with band energies, 2 runs (9 atoms, 3×3×3 k-mesh): 14 s (bands at 27 k-points) and 15 s (bands at 3 k-points) on 4 vCPUs (Intel Xeon).", "r²SCAN+rVV10 single point with band energies, 4 runs (9 atoms, 3×3×3 k-mesh): from 9 s (bands at 200 k-points) to 26 s (bands at 320 k-points) on 16 vCPUs, summing to 71 s.", "BoltzTraP2, band interpolation and Boltzmann transport (9 atoms, 4 bands, 333 irreducible k-points): 7 s on 4 vCPUs (AMD EPYC).", "Together these used 21 vCPU-minutes."]}}